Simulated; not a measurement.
{"series": "Reduction of M(VI) with 2 × chloride, at a net charge of 0, to M(V), with no proton", "what_changes": "the element M", "about": "These values are gathered from the members' own records, and the series may have further members that aren't given here. A pair of members is compared in the methods that have both. The methods disagree on it if two put it in opposite orders, each by more than any stated margin, and it's otherwise too close to tell if one is within that margin. Signs are counted likewise. A percentage is null where the mean size is within the margin. Agreement between methods doesn't show that they're right.", "quantities": [{"quantity": "standard potential against the hydrogen electrode, in V, with 12 outer waters", "methods_and_checks": ["Single points in def2-TZVPD and SMD water, with any CCSD(T) in a local approximation (DLPNO) and near its basis limit, on B3LYP-D4's structures and vibrations of the lowest forms that a learned potential proposed, at 25 °C. Any CCSD(T) has ωB97M-V's outer waters. All methods share their arrangements, which scatter by about 6 kJ/mol a solute, so small differences between members may be chance. Against 76 potentials that were measured, or follow from measured constants, ωB97M-V's values with 12 outer waters were 0.20 V off on average (34% of their mean size), with a mean error of +0.12. The other methods' average misses were: PBE0-D3(BJ) 0.19, r²SCAN-D4 0.31, CCSD(T) 0.08 (on 12). Between like-charged cases that differ only in the ion or the ligand, the 104 changes were off by 35% of their measured mean size, and 96% of the 83 of 0.2 V or more had the right sign. Within one oxidation state, the 46 changes were off by 14% of their measured mean size, and 100% of the 35 of 0.2 V or more had the right sign. The check of ωB97M-V, whose marks were 0.3 V, 50% and 85%, was passed."], "members": [{"member": "Mo", "note": "[MoO₂Cl₂(H₂O)₂] + e⁻ ⇌ [MoOCl₂(OH)₂(H₂O)]⁻.", "ωB97M-V": 0.44, "PBE0-D3(BJ)": 0.37, "r²SCAN-D4": 0.11}, {"member": "W", "note": "[WO₂Cl₂(H₂O)₂] + e⁻ ⇌ [WOCl₂(OH)₂(H₂O)]⁻.", "ωB97M-V": 0.01, "PBE0-D3(BJ)": -0.05, "r²SCAN-D4": -0.24}], "agreement": {"margin": 0.05, "all methods": {"on_each_member's_sign": {"agree": 1, "disagree": 0, "too_close_to_tell": 1}, "on_each_pair's_order": {"agree": 1, "disagree": 0}}, "PBE0-D3(BJ) against ωB97M-V": {"on_each_member's_sign": {"agree": 1, "disagree": 0, "too_close_to_tell": 1}, "on_each_pair's_order": {"agree": 1, "disagree": 0}, "mean_difference": -0.065, "mean_absolute_difference_as_percent_of_the_mean_size": 28.9, "mean_absolute_difference_in_changes_between_members_as_percent_of_their_mean_size": 2.3}, "r²SCAN-D4 against ωB97M-V": {"on_each_member's_sign": {"agree": 1, "disagree": 0, "too_close_to_tell": 1}, "on_each_pair's_order": {"agree": 1, "disagree": 0}, "mean_difference": -0.29, "mean_absolute_difference_as_percent_of_the_mean_size": 128.9, "mean_absolute_difference_in_changes_between_members_as_percent_of_their_mean_size": 18.6}}}, {"quantity": "standard potential against the hydrogen electrode, in V, with no outer waters", "methods_and_checks": ["Single points in def2-TZVPD and SMD water, with any CCSD(T) in a local approximation (DLPNO) and near its basis limit, on B3LYP-D4's structures and vibrations of the lowest forms that a learned potential proposed, at 25 °C. Each species' form was chosen by ωB97M-V, allowing for outer waters, and so needn't be its lowest without them, or in another method. Against 76 potentials that were measured, or follow from measured constants, ωB97M-V's values with no outer waters were 0.47 V off on average (83% of their mean size), with a mean error of +0.43. The other methods' average misses were: PBE0-D3(BJ) 0.36, r²SCAN-D4 0.27, LC-ωPBE-D3(BJ) 0.44, CCSD(T) 0.29 (on 12). Between like-charged cases that differ only in the ion or the ligand, the 104 changes were off by 29% of their measured mean size, and 99% of the 83 of 0.2 V or more had the right sign. Within one oxidation state, the 46 changes were off by 18% of their measured mean size, and 100% of the 35 of 0.2 V or more had the right sign. The check of ωB97M-V, whose marks were 0.3 V, 50% and 85%, was missed."], "members": [{"member": "Mo", "note": "[MoO₂Cl₂(H₂O)₂] + e⁻ ⇌ [MoOCl₂(OH)₂(H₂O)]⁻.", "ωB97M-V": 0.59, "PBE0-D3(BJ)": 0.32, "r²SCAN-D4": 0.08, "LC-ωPBE-D3(BJ)": 0.51}, {"member": "W", "note": "[WO₂Cl₂(H₂O)₂] + e⁻ ⇌ [WOCl₂(OH)₂(H₂O)]⁻.", "ωB97M-V": 0.17, "PBE0-D3(BJ)": -0.08, "r²SCAN-D4": -0.27, "LC-ωPBE-D3(BJ)": 0.09}], "agreement": {"margin": 0.05, "all methods": {"on_each_member's_sign": {"agree": 1, "disagree": 1}, "on_each_pair's_order": {"agree": 1, "disagree": 0}}, "PBE0-D3(BJ) against ωB97M-V": {"on_each_member's_sign": {"agree": 1, "disagree": 1}, "on_each_pair's_order": {"agree": 1, "disagree": 0}, "mean_difference": -0.26, "mean_absolute_difference_as_percent_of_the_mean_size": 68.4, "mean_absolute_difference_in_changes_between_members_as_percent_of_their_mean_size": 4.8}, "r²SCAN-D4 against ωB97M-V": {"on_each_member's_sign": {"agree": 1, "disagree": 1}, "on_each_pair's_order": {"agree": 1, "disagree": 0}, "mean_difference": -0.475, "mean_absolute_difference_as_percent_of_the_mean_size": 125.0, "mean_absolute_difference_in_changes_between_members_as_percent_of_their_mean_size": 16.7}, "LC-ωPBE-D3(BJ) against ωB97M-V": {"on_each_member's_sign": {"agree": 2, "disagree": 0}, "on_each_pair's_order": {"agree": 1, "disagree": 0}, "mean_difference": -0.08, "mean_absolute_difference_as_percent_of_the_mean_size": 21.1, "mean_absolute_difference_in_changes_between_members_as_percent_of_their_mean_size": 0.0}}}]}